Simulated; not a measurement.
{"material": "amorphous La₀.₉Tm₀.₁O₁.₅ on AlGaAs₂", "family": "amorphous insulators on silicon, germanium and other cubic channels", "design": {"channel": "AlGaAs2", "host": "La", "guest": "Tm", "share": 0.1, "nitrogen": 0}, "what": "one cell of amorphous La₀.₉Tm₀.₁O₁.₅", "formula": "La34Tm4O57", "method": "Quenched from the melt with the learned potential PET-MAD, which also gave the vibrations, and relaxed with its cell in r²SCAN (our DFT code). The gap with vibrations is from one snapshot, so its difference from the gap at rest is noisy. A gap is at Γ. It passes over one filled level for every 20 anions, and up to as many empty ones that are spread over fewer than ten atoms. The optical permittivity is from r²SCAN in VASP.", "check_against_measurements": {"summary": "This method failed its check, against internal photoemission from one group on 12 channels and photoemission from seven groups on silicon. Between channels, a change in the insulator's conduction edge over the channel's valence edge was 0.68 eV off (root mean square), where 0.5 was allowed and predicting no change gives 0.70. A change of insulator was 0.69 eV off for electrons, against 0.64, and 0.87 for holes, against 0.92. Without silica, both were about twice as far off as predicting no change. Against internal photoemission, the conduction edges of insulators other than silica lay 0.5 eV too low on silicon, on average, and 0.5 eV too high on germanium. Barriers for holes were 0.7 eV too high on average, and Al₂O₃'s and HfO₂'s on silicon 0.9 to 2.3 eV too high. Nine of the alloy channels weren't compared, SiGe among them. The channel's gap, which the barrier for electrons subtracts, is unchecked, as are the density, the permittivity and the bonds.", "properties": {}}, "known_limit": "Where our DFT code holds a lanthanide's 4f shell in the core, it uses pslibrary's PAW files with an added f projector. That projector was set by agreement with VASP, so a repeat in VASP isn't wholly independent.", "caveats": ["The learned potential treated Tm as Lu. DFT has Tm with its 4f shell in the core, so the edges leave out any 4f levels.", "By our own rule, a cell is partly crystallised if its cations' strongest Bragg peak is over half a perfect crystal's. Glassy ones have 0.15 to 0.4 of it, and some lie between.", "The hybrid's gaps of these glasses can miss those of real films by about 2 eV either way. Silica's is 9.9 eV against a measured 8.9 (Afanas'ev and Stesmans, 2000)."], "quench_ps": 14.1, "partly_crystallised": false, "density_g_cm3": 6.152, "optical_permittivity_zz": 4.049, "gap_ev": {"r2scan": 3.527, "hse06": 4.523, "dielectric_dependent_pbe0": 5.236, "dielectric_dependent_pbe0_with_vibrations": 5.08}, "cations": {"La": {"anions_around": 5.971, "median_bond_angstrom": 2.454}, "Tm": {"anions_around": 6.0, "median_bond_angstrom": 2.214}}, "largest_force_left_ev_angstrom": 0.034, "structure_from_learned_potential": {"lattice_angstrom": [[11.879, 0.0, 0.0], [0.0, 11.879, 0.0], [0.0, 0.0, 11.879]], "sites_fractional": [["O", 0.1859, 0.7443, 0.4556], ["La", 0.8604, 0.1603, 0.2888], ["O", 0.4714, 0.1967, 0.1245], ["O", 0.9514, 0.3463, 0.2502], ["La", 0.8771, 0.3717, 0.0642], ["O", 0.703, 0.3155, 0.9273], ["O", 0.9425, 0.5477, 0.5314], ["O", 0.4406, 0.4537, 0.9518], ["O", 0.2254, 0.312, 0.8206], ["O", 0.2845, 0.0251, 0.6562], ["O", 0.2008, 0.6333, 0.18], ["O", 0.6586, 0.808, 0.3691], ["O", 0.6625, 0.2011, 0.3333], ["La", 0.5861, 0.7234, 0.7529], ["La", 0.3329, 0.3804, 0.6707], ["La", 0.7977, 0.7833, 0.513], ["O", 0.1714, 0.5172, 0.6975], ["La", 0.5585, 0.6582, 0.2777], ["O", 0.1713, 0.1339, 0.1605], ["O", 0.3974, 0.9827, 0.3996], ["La", 0.5621, 0.5266, 0.5315], ["La", 0.4934, 0.3194, 0.2818], ["La", 0.8784, 0.5344, 0.3322], ["Tm", 0.0842, 0.4239, 0.8513], ["O", 0.6821, 0.5127, 0.3604], ["Tm", 0.5786, 0.4128, 0.8315], ["O", 0.4792, 0.3427, 0.496], ["O", 0.0061, 0.2908, 0.9508], ["O", 0.681, 0.5646, 0.844], ["O", 0.9664, 0.3578, 0.7221], ["La", 0.3347, 0.9291, 0.8412], ["La", 0.3101, 0.6238, 0.818], ["O", 0.2246, 0.08, 0.9115], ["La", 0.895, 0.048, 0.5767], ["O", 0.892, 0.5629, 0.1427], ["O", 0.1915, 0.907, 0.2185], ["La", 0.3408, 0.0558, 0.216], ["La", 0.2666, 0.589, 0.3623], ["O", 0.9048, 0.2258, 0.4788], ["O", 0.6965, 0.6469, 0.6052], ["O", 0.273, 0.3625, 0.1047], ["O", 0.4199, 0.4981, 0.2534], ["La", 0.6805, 0.2631, 0.5293], ["La", 0.0839, 0.0012, 0.0633], ["O", 0.4882, 0.8764, 0.6775], ["O", 0.6442, 0.9777, 0.1695], ["La", 0.5456, 0.8493, 0.0313], ["La", 0.3521, 0.8385, 0.5444], ["La", 0.6434, 0.1338, 0.0358], ["O", 0.2042, 0.2548, 0.5842], ["O", 0.1641, 0.8197, 0.9853], ["La", 0.1494, 0.1413, 0.747], ["O", 0.5043, 0.0258, 0.8991], ["La", 0.7746, 0.643, 0.9905], ["La", 0.0403, 0.3669, 0.5385], ["O", 0.8045, 0.9924, 0.4073], ["La", 0.8044, 0.8576, 0.2057], ["O", 0.9716, 0.0532, 0.7684], ["La", 0.3674, 0.1466, 0.5149], ["La", 0.0503, 0.6543, 0.0398], ["O", 0.6742, 0.7224, 0.1336], ["O", 0.4334, 0.7572, 0.8879], ["La", 0.6071, 0.0358, 0.7314], ["O", 0.7559, 0.9121, 0.6605], ["La", 0.0594, 0.8644, 0.3586], ["Tm", 0.3428, 0.5233, 0.0849], ["La", 0.3546, 0.2501, 0.9584], ["La", 0.8528, 0.213, 0.8319], ["La", 0.8617, 0.8858, 0.8337], ["O", 0.4302, 0.6991, 0.1317], ["O", 0.8156, 0.1912, 0.1052], ["O", 0.9877, 0.8702, 0.541], ["O", 0.9124, 0.7159, 0.7327], ["La", 0.0763, 0.6974, 0.6253], ["O", 0.3743, 0.9323, 0.0694], ["O", 0.433, 0.6672, 0.4524], ["La", 0.6071, 0.0009, 0.3743], ["O", 0.4593, 0.2804, 0.7784], ["O", 0.9417, 0.5293, 0.9136], ["O", 0.1538, 0.4408, 0.3938], ["O", 0.4611, 0.5424, 0.7093], ["La", 0.1593, 0.3086, 0.2414], ["O", 0.9045, 0.802, 0.024], ["O", 0.5601, 0.1061, 0.5437], ["O", 0.7584, 0.1586, 0.6687], ["O", 0.7506, 0.051, 0.8864], ["Tm", 0.2773, 0.7924, 0.1174], ["O", 0.6764, 0.4096, 0.6613], ["O", 0.9091, 0.7392, 0.3357], ["La", 0.8343, 0.5278, 0.713], ["O", 0.1939, 0.5481, 0.9539], ["O", 0.2461, 0.7713, 0.7057], ["O", 0.6896, 0.8015, 0.8943], ["O", 0.9597, 0.9849, 0.2172], ["O", 0.3303, 0.2217, 0.3315]]}, "structure_after_r2scan": {"lattice_angstrom": [[11.836, -0.008, 0.092], [-0.008, 12.037, -0.053], [0.092, -0.053, 11.957]], "sites_fractional": [["O", 0.1877, 0.7445, 0.4537], ["La", 0.8589, 0.1604, 0.2872], ["O", 0.4695, 0.195, 0.1256], ["O", 0.9475, 0.3478, 0.2484], ["La", 0.8721, 0.3715, 0.064], ["O", 0.7034, 0.3157, 0.9271], ["O", 0.9428, 0.5472, 0.5317], ["O", 0.4442, 0.4463, 0.9578], ["O", 0.2241, 0.3123, 0.8247], ["O", 0.2875, 0.0279, 0.6613], ["O", 0.2005, 0.6351, 0.1801], ["O", 0.6558, 0.8102, 0.3691], ["O", 0.659, 0.2011, 0.3366], ["La", 0.5861, 0.7222, 0.7564], ["La", 0.3337, 0.379, 0.6758], ["La", 0.795, 0.7851, 0.5114], ["O", 0.1717, 0.5175, 0.6992], ["La", 0.5619, 0.6568, 0.2779], ["O", 0.1672, 0.1333, 0.1633], ["O", 0.3928, 0.9837, 0.4007], ["La", 0.562, 0.5261, 0.5332], ["La", 0.4875, 0.3179, 0.2825], ["La", 0.8811, 0.5331, 0.3312], ["Tm", 0.0823, 0.427, 0.8492], ["O", 0.684, 0.5162, 0.3616], ["Tm", 0.5795, 0.4133, 0.8333], ["O", 0.4786, 0.342, 0.498], ["O", 0.9993, 0.2966, 0.9462], ["O", 0.6806, 0.5655, 0.8459], ["O", 0.9631, 0.3637, 0.7204], ["La", 0.337, 0.9291, 0.8437], ["La", 0.3042, 0.6294, 0.815], ["O", 0.2226, 0.077, 0.9157], ["La", 0.8959, 0.0479, 0.5733], ["O", 0.8911, 0.5624, 0.1415], ["O", 0.1913, 0.9044, 0.2137], ["La", 0.3371, 0.0563, 0.2158], ["La", 0.2674, 0.5886, 0.3604], ["O", 0.9189, 0.2195, 0.4741], ["O", 0.6946, 0.6484, 0.6041], ["O", 0.2739, 0.364, 0.1108], ["O", 0.4227, 0.4978, 0.2537], ["La", 0.6737, 0.2609, 0.5313], ["La", 0.0862, 0.9946, 0.063], ["O", 0.4876, 0.8725, 0.679], ["O", 0.6471, 0.9776, 0.1677], ["La", 0.55, 0.8471, 0.0335], ["La", 0.3552, 0.8369, 0.5431], ["La", 0.6427, 0.1321, 0.0344], ["O", 0.2031, 0.2532, 0.5896], ["O", 0.1698, 0.8154, 0.9803], ["La", 0.1513, 0.1407, 0.7521], ["O", 0.5053, 0.0238, 0.8976], ["La", 0.7797, 0.6463, 0.9867], ["La", 0.0424, 0.3656, 0.5396], ["O", 0.8003, 0.9952, 0.4073], ["La", 0.8057, 0.8571, 0.2062], ["O", 0.9712, 0.0567, 0.7632], ["La", 0.3649, 0.1453, 0.5168], ["La", 0.0525, 0.6537, 0.0411], ["O", 0.6772, 0.7234, 0.1329], ["O", 0.4311, 0.7569, 0.8919], ["La", 0.6078, 0.032, 0.7296], ["O", 0.7575, 0.9118, 0.6604], ["La", 0.0616, 0.861, 0.3559], ["Tm", 0.3445, 0.5227, 0.085], ["La", 0.3535, 0.2536, 0.9608], ["La", 0.8515, 0.2151, 0.8266], ["La", 0.8637, 0.8892, 0.8322], ["O", 0.4341, 0.6968, 0.134], ["O", 0.81, 0.195, 0.1078], ["O", 0.988, 0.8703, 0.5371], ["O", 0.912, 0.7185, 0.7308], ["La", 0.0751, 0.6992, 0.6208], ["O", 0.3797, 0.9314, 0.0735], ["O", 0.4324, 0.6655, 0.4534], ["La", 0.6046, 0.0016, 0.3723], ["O", 0.4603, 0.2815, 0.781], ["O", 0.944, 0.5357, 0.9119], ["O", 0.1533, 0.4419, 0.3928], ["O", 0.4591, 0.5418, 0.7133], ["La", 0.1556, 0.3068, 0.2433], ["O", 0.9089, 0.805, 0.0221], ["O", 0.5571, 0.1033, 0.5452], ["O", 0.7576, 0.1586, 0.6654], ["O", 0.7522, 0.0525, 0.8847], ["Tm", 0.2819, 0.7904, 0.1131], ["O", 0.6759, 0.4113, 0.6594], ["O", 0.9102, 0.7387, 0.3343], ["La", 0.834, 0.5307, 0.7091], ["O", 0.1962, 0.5464, 0.9547], ["O", 0.2439, 0.7713, 0.7016], ["O", 0.692, 0.8028, 0.893], ["O", 0.9596, 0.984, 0.2176], ["O", 0.327, 0.2192, 0.3341]]}, "run_times": ["r²SCAN and HSE06 on the channel's crystal in our DFT code (8 atoms): 41 s on 16 vCPUs (AMD EPYC).", "melt, quench and vibrations of the glass with PET-MAD, 6 runs (95 atoms): 990 to 1,668 s each on 4 vCPUs (AMD EPYC, Intel Xeon).", "r²SCAN relaxation of the glass in our DFT code, 6 runs (95 atoms): 172 to 1,456 s each on 16 vCPUs (AMD EPYC, Intel Xeon).", "levels of the glass in our DFT code, once with HSE06 and twice with dielectric-dependent PBE0, 6 runs (95 atoms): 275 to 495 s each on 16 vCPUs (AMD EPYC, Intel Xeon).", "melt and quench of the insulator on the channel with PET-MAD, 10 runs (220 atoms): 492 to 1,166 s each on 16 vCPUs (AMD EPYC, Intel Xeon).", "r²SCAN relaxation of the stack in our DFT code, 10 runs (220 atoms): 289 to 1,068 s each on 16 vCPUs (AMD EPYC, Intel Xeon)."]}